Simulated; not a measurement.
{"formula": "Sr2CdAs2", "space_group": "Cmc2_1", "property": "lattice thermal conductivity", "of": {"temperature_K": 300}, "method": {"name": "the phonons' Boltzmann equation with three-phonon, four-phonon and isotope scattering, and wave-like tunnelling between branches, on forces from r²SCAN+rVV10", "program": "The DFT code, phono3py 4.13 and FourPhonon 1.3, with our own scripts for the force constants", "known_error": "In our test of r²SCAN near 300 K on 44 crystals that are bonded in three dimensions, it lay typically 13% above single crystals' measured values and 50% above polycrystals', and one in ten was off by a factor of 2."}, "notes": ["The conductivity is a mean over directions, for the perfect lattice as it is at 0 K, whether or not that survives to this temperature.", "The force constants were fitted to the forces in 142 randomly displaced supercells, with Born charges found by perturbation theory with r²SCAN.", "The strongest bonds set the cubic forces' share, which says little of a loosely held atom.", "The carriers' medians are weighted by the heat that each mode carries, and that of the free path needn't be the product of the other two. These medians follow whichever modes still carry the heat, so more scattering can raise them.", "Branches are counted from the lowest at each wavevector.", "The phonons' mesh has 810 wavevectors, and a listed mode's share of the heat is that of all its equivalent wavevectors together. The modes nearest Γ also stand for the longer waves that the mesh misses, so their shares, and those of the lowest frequencies, depend on the mesh.", "Tunnelling between branches is in the conductivity, and is left out of the shares of the heat and of the medians.", "An element's sites are numbered in the order in which the structure lists them.", "Wavevectors q are in the reciprocal axes of the conventional cell. After ≡ comes the shortest equivalent one."], "caution": "The crystal's structure or ground state is in some doubt; see the notes after the results.", "structure": {"cell": {"a": 4.446, "b": 16.887, "c": 7.595}, "sites": [["Sr", "4a", 0, 0.0344, 0], ["Sr", "4a", 0, 0.203, 0.3416], ["Cd", "4a", 0, 0.4044, 0.1565], ["As", "4a", 0, 0.1752, 0.7485], ["As", "4a", 0, 0.437, 0.7938]], "relaxed_in": "r²SCAN+rVV10", "starting_structure": "a measured one from the Crystallography Open Database"}, "values": {"conductivity_W_per_m_K": 2.0, "conductivity_by_axis_W_per_m_K": {"a": 2.6, "b": 1.5, "c": 1.9}, "isotopically_pure_conductivity_W_per_m_K": 2.0, "conductivity_in_100_nm_grains_W_per_m_K": 1.4, "conductivity_by_axis_within_one_100_nm_grain_W_per_m_K": {"a": 1.9, "b": 0.95, "c": 1.3}, "frequency_below_which_heat_is_carried_in_100_nm_grains_cm-1": {"50%": 47, "90%": 123}, "percent_of_heat_by_the_lowest_three_branches_in_100_nm_grains": 68, "lattice_thermal_diffusivity_mm2_per_s": 1.4, "isochoric_heat_capacity_MJ_per_m3_K": 1.41, "heat_carriers": {"median_free_path_nm": 32, "median_speed_km_per_s": 2.0, "median_lifetime_ps": 13, "percent_of_heat_capacity_that_carries_half_the_heat": 0.8}, "frequency_below_which_heat_is_carried_cm-1": {"50%": 36, "90%": 111}, "percent_of_heat_by_frequency_cm-1": {"0 to 20": 19, "20 to 40": 36, "40 to 60": 21, "60 to 80": 7, "80 to 100": 4, "100 to 120": 5, "120 to 140": 4, "over 140": 4}, "percent_of_heat_by_branch": {"1": 27, "2": 23, "3": 28, "4": 2, "5": 2, "6": 2, "7 to 30": 17}, "modes_that_carry_the_most_heat": [{"branch": 3, "at": "q = (1/15, 0, 0)", "equivalent_wavevectors": 2, "frequency_cm-1": 22, "speed_km_per_s": 4.3, "lifetime_ps": 55, "percent_of_heat": 3.2}, {"branch": 3, "at": "q = (0, 0, 1/9)", "equivalent_wavevectors": 2, "frequency_cm-1": 16, "speed_km_per_s": 3.2, "lifetime_ps": 93, "percent_of_heat": 2.9}, {"branch": 3, "at": "q = (1/15, 0, 1/9)", "equivalent_wavevectors": 4, "frequency_cm-1": 29, "speed_km_per_s": 4.2, "lifetime_ps": 29, "percent_of_heat": 2.8}, {"branch": 3, "at": "q = (0, 1/3, 1/9)", "equivalent_wavevectors": 4, "frequency_cm-1": 31, "speed_km_per_s": 3.6, "lifetime_ps": 29, "percent_of_heat": 2.5}, {"branch": 2, "at": "q = (1/15, 1/3, 1/9)", "equivalent_wavevectors": 8, "frequency_cm-1": 23, "speed_km_per_s": 2.3, "lifetime_ps": 38, "percent_of_heat": 2.2}, {"branch": 3, "at": "q = (0, 1/3, 0)", "equivalent_wavevectors": 2, "frequency_cm-1": 25, "speed_km_per_s": 3.8, "lifetime_ps": 35, "percent_of_heat": 2.2}, {"branch": 1, "at": "q = (1/15, 0, 1/9)", "equivalent_wavevectors": 4, "frequency_cm-1": 15, "speed_km_per_s": 2.0, "lifetime_ps": 95, "percent_of_heat": 2.1}, {"branch": 3, "at": "q = (1/15, 1/3, 1/9)", "equivalent_wavevectors": 8, "frequency_cm-1": 39, "speed_km_per_s": 3.9, "lifetime_ps": 11, "percent_of_heat": 1.9}], "heat_capacity_weighted_anharmonic_linewidth_percent_of_frequency": 1.8, "cubic_forces_at_classical_thermal_displacements_percent_of_harmonic": 19, "four_phonon_percent_of_heat_carrying_phonons_scattering": 5, "tunnelling_percent_of_conductivity": 7}, "ground_state": {"method": "r²SCAN+rVV10", "program": "dft", "energy_above_hull_meV_per_atom": 0, "magnetic_order": "none"}, "notes_on_the_results": {"notes": ["The conductivity would be 5% higher without four-phonon scattering, and unchanged in the relaxation-time approximation.", "Our own correction for the longest sound waves, which phono3py's mesh samples poorly, gives 12% of the conductivity.", "The grains' walls are taken to scatter every phonon. The conductivity in grains includes 0.13 W/(m K) of tunnelling, which was calculated again with the walls' scattering added to the modes' widths. The values by axis within one grain include tunnelling.", "Tunnelling isn't calculated again for the mean values without four-phonon scattering and with one isotope of each element, but is held at 0.13 W/(m K).", "By the fitted force constants, the lowest optical mode at Γ is 69 cm⁻¹, moving the atoms mostly along b, with 49% of its kinetic energy on Cd, 31% on As (17% on As1 and 14% on As2) and 21% on Sr (19% on Sr2); and the lowest mode of the waves that double the cell, at q = (1, 0, 1/2) ≡ (0, 1, 1/2), is 33 cm⁻¹, with 46% of its kinetic energy on Sr (33% on Sr2 and 13% on Sr1), 31% on As (24% on As1) and 23% on Cd. Under 40 cm⁻¹ the fit can be off by tens of cm⁻¹, and can hide a weak instability. A mode can be low because its atoms are heavy, so these shares needn't show which atom is held most loosely.", "A separate calculation of its harmonic spectrum, by frozen waves, found no imaginary mode at its own wavevectors.", "The remaining notes are on the crystal's structure and ground state.", "At its size, the gap in r²SCAN+rVV10 is typically 20 to 40% too narrow, by our tests, and can be under half the real one."]}, "run_times": {"this_property": ["Drawing of randomly displaced supercells: 1 s on 4 vCPUs (AMD EPYC).", "r²SCAN+rVV10 single point, 146 runs: from 6 s (40 atoms, 8 k-points) to 34 s (50 atoms, 8 k-points) on 16 vCPUs, summing to 35 min.", "r²SCAN DFPT permittivity and Born charges with their ground state (10 atoms, 80 k-points, 640-point k-mesh for the density and further k-points of its own for the field's response): 2.4 min on 16 vCPUs (AMD EPYC).", "phono3py and FourPhonon, phonon Boltzmann transport with three-phonon scattering and randomly sampled four-phonon processes, after a fit of force constants to given forces (10 atoms, 810 three-phonon q-points): 2.6 min on 16 vCPUs (Intel Xeon).", "Together these used 11 vCPU-hours."]}}